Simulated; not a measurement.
{"formula": "ZnF2", "space_group": "P4_2/mnm", "property": "point defect", "of": {"defect": "S on F's site"}, "method": {"name": "r²SCAN supercell at one k-point, searched from several starting structures in PBEsol, relaxed in VASP, given its energies by single points in our DFT code, corrected for its size, and set against HSE06's band edges", "program": "VASP 6.6.1 for the supercells' structures, with our DFT code for their energies, our DFT code for the band edges and the permittivity, and pydefect 0.10.1 for the correction", "known_error": "Twenty-four acceptors' levels were 0.26 eV from measured ones on average, and mostly too deep; formation energies were 0.5 eV off for Schottky and Frenkel pairs, nearly all in halides, and a like calculation of neutral oxygen vacancies was 0.8 eV off. All those tests but the oxygen vacancies' had VASP's energies for the supercells, and not our DFT code's. The cells weren't relaxed again in our DFT code, which would usually change the energies only slightly. A capture's relaxation and emission peak are more sensitive to that."}, "notes": ["Charges from +3 to −1 were calculated, in a supercell of 78 atoms whose images lie 9.9 Å apart. There, at one mean-value k-point, away from Γ, VASP relaxed 23 defect structures with PBEsol, and then, with r²SCAN, the best at each charge that the defect held. A relaxation stops, often at its first step in the second functional, once it is predicted to gain under 4 meV more in the first or 8 meV in the second, and that gain is counted. One that runs out of steps may have up to 50 meV left. The size correction (after Kumagai and Oba) uses a static permittivity of 6.4 to 8.1 by axis.", "The remaining notes are on the crystal's structure and ground state.", "The gap of a halide in r²SCAN is typically 25 to 35% too narrow, by our tests."], "structure": {"cell": {"a": 4.703, "c": 3.127}, "sites": [["Zn", "2a", 0, 0, 0], ["F", "4f", 0.3032, 0.3032, 0]], "relaxed_in": "r²SCAN", "starting_structure": "a measured one from the Crystallography Open Database"}, "values": {"host_band_gap_eV": 6.15, "stable_charges": null, "transition_levels": [{"charges": "+3/+1", "above_valence_band_eV": null, "below_conduction_band_eV": null}, {"charges": "+1/0", "above_valence_band_eV": null, "below_conduction_band_eV": null}, {"charges": "0/-1", "above_valence_band_eV": 3.68, "below_conduction_band_eV": 2.47}], "formation_energy_with_fermi_level_at_valence_band_top_eV": {"+3": null, "+1": null, "0": 2.34, "-1": 6.02}, "formation_energy_with_fermi_level_in_mid_gap_eV": 2.34, "growth_for_these_energies": {"favours_the_defect": "most", "chemical_potentials_from_elements_at_0_K_eV": {"S": 0.0, "F": -2.9}, "in_equilibrium_with": ["elemental S", "solid ZnS from the Materials Project"]}, "unpaired_electrons": {"+3": null, "+1": null, "0": 1, "-1": 0}, "capture_of_a_carrier": {"charge_before": -1, "captures": "hole", "zero_phonon_line_eV": 3.68, "relaxation_energy_eV": null, "mean_phonon_energy_meV": null, "huang_rhys_factor": null, "classical_barrier_to_nonradiative_capture_eV": null, "emission_peak_if_radiative_eV": null, "emission_width_at_300_K_eV": null}}, "ground_state": {"method": "r²SCAN", "program": "our DFT code", "energy_above_hull_meV_per_atom": 0, "magnetic_order": "none"}, "notes_on_the_results": {"notes": ["Aligned by the mean electrostatic potential, HSE06's valence-band top lies 1.40 eV below r²SCAN's, and its conduction-band bottom 0.54 eV above r²SCAN's, whose gap is 4.22 eV with the supercell's settings. Unless it is said below, a deep level stays put while those edges move, so its depth changes by that edge's shift.", "The formation energies and levels are from single points in our DFT code with r²SCAN, at the same k-point, on the structures that VASP relaxed: the perfect cell's and the defect's at charges of +3, +2, +1, 0 and −1. The elements' energies are our DFT code's too, as the chemical potentials are. The structures, the spins, the orbitals that decide which states count and the relaxation that follows a capture are VASP's. So are r²SCAN's own gap and band edges above, and the energy by which the perfect crystal traps a carrier, which therefore compares only roughly with the energies here.", "At a charge of −1, it has 4 Zn at 2.21 to 2.64 Å, where F had 3 Zn at 2.03 Å, and lies 0.7 Å off the site. At a charge of 0, with one unpaired electron and 86% of the atoms' spin on one S, it has 3 Zn at 2.22 to 2.28 Å, where F had 3 Zn at 2.03 Å. At a charge of +1, with two unpaired electrons and 61% of the atoms' spin on one S, it has 3 Zn at 2.30 to 2.35 Å and 1 F at 2.71 Å, where F had 3 Zn at 2.03 Å and 1 F at 2.62 Å. At a charge of +3, it has 2 F at 1.59 to 1.68 Å, where F had 3 Zn at 2.03 Å (of which 3 Zn are now 2.44 to 3.04 Å away), and lies 1.1 Å off the site, and one Zn atom has moved 1.5 Å away from the defect's site.", "At a charge of −1 the defect can capture a hole from the valence-band top, which frees 3.68 eV. The energy that the atoms then give to phonons is uncertain, since before they move the captured carrier may lie partly in a band, so it isn't given, and nor is what follows from it. Any error in HSE06's gap passes into these energies. The hole is taken from its band's edge, though by this method it first traps itself in this crystal, by 0.93 eV, which would lower the zero-phonon line by as much.", "This method gives each carrier all of its band edge's move from r²SCAN to HSE06, or none of it, though a carrier may really take a part. Carriers that several atoms near the defect share are given none, which may leave the calculated state too low at a charge of +2 and +1. So the energy at a charge of +2 or +1 turns on that, and isn't settled. That leaves the list of stable charges and the levels (+3/+1) and (+1/0) unsettled.", "These numbers aren't settled, and are only for information. Counted from the valence-band top, the runs put the level (+3/+1) at 1.82 eV and the level (+1/0) at 1.94 eV.", "F₂ is taken as no richer than at 1000 K and 1 bar, and all else is at 0 K. With the Fermi level near enough to the valence-band top, or less than 0.13 eV below the conduction-band bottom, its energy is below zero, so it would form until it had pushed the Fermi level back.", "The size correction reaches 2.5 eV, so the energy at a charge of +3 is less sure. No charge more positive than +3 was calculated, though it may reach one, so a level may be missing, and the formation energy too high. Each charge's spin was chosen at a k-point that splits degenerate levels, and in PBEsol unless another came close there, so a higher one may be the true one. Only the nearest neighbours are listed, so longer bonds may be left out. HSE06 often makes so wide a gap too narrow, by a few tenths of an eV or, in the widest, by over 2 eV, so levels may lie further from one edge or both than is given, and one just inside the true gap may be missed. The edges' error also passes into the formation energies of charged states, and of those with a shallow or localised carrier.", "With two or more holes, this defect may have a lower structure than the search found, since the atoms around it can then bond or move in more ways than were tried. So the values that this is likeliest to change aren't given, and the others are for the structures that were found."]}, "run_times": {"this_property": ["Our DFT code, r²SCAN single point, 7 runs: from 5 s (6 atoms, 128 k-points) to 1.7 min (78 atoms, 1 k-point, spin-polarised, charged cell) on 4 vCPUs, summing to 6.8 min.", "Our DFT code, HSE06 single point with band energies (6 atoms, 64 k-points, bands at 2 k-points): 11 s on 16 vCPUs (AMD EPYC).", "Our DFT code, r²SCAN single point with band energies (6 atoms, 250 k-points, bands at 4 k-points): 6 s on 4 vCPUs (AMD EPYC).", "Our DFT code, r²SCAN DFPT Γ-point phonons, permittivity and Born charges with their ground state (6 atoms, 128 k-points, further k-points of its own for the field's response): 23 s on 4 vCPUs (AMD EPYC).", "pydefect, finite-size charge corrections, 25 runs: 2 to 4 s each on 4 vCPUs (AMD EPYC), summing to 66 s.", "Its runs, timed or not, include those on the perfect crystal, and any on an element, but not those behind its hull of competing phases."]}}